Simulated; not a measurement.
{"formula": "Fe2TaSi", "space_group": "Cmcm", "property": "electric field gradients and quadrupole couplings", "method": {"name": "r²SCAN", "program": "dft", "known_error": "In our tests on 74 crystals, none a known magnet or with a U, 83 quadrupole couplings lay typically 10% from the measured ones, but small ones can be far off, and in four salts with nearly degenerate d orbitals Fe's Mössbauer splittings were mostly 1.6 to 3 times too large."}, "notes": ["The gradients are for atoms at rest. Vzz is the tensor's principal value of largest size. A coupling is the size of eQVzz/h, for the isotope's tabulated quadrupole moment Q (Stone, IAEA, INDC(NDS)-0833, 2021).", "Spin–orbit coupling is left out, which can move the gradients at and beside Ta. In our tests it moved some heavy elements' by next to nothing, and Bi's in Bi₂Se₃ by over half.", "The gradients are those of the magnetic state, whose order, uneven filling of the orbitals or slight distortion can give a site a gradient or an asymmetry that the structure's symmetry forbids. Where it makes a site's atoms differ, the largest is given. An NQR line leaves out the hyperfine field of that order, which would split it.", "The remaining notes are on the crystal's structure and ground state.", "r²SCAN puts the magnetic metals Cr, Fe and Co too low in energy beside many of their compounds, so one that has been made can seem unstable, most of all where that element is among its competing phases.", "r²SCAN can give a metal moments that are too large, or that the real one lacks, and can choose the wrong order."], "caution": "Some of these results are doubtful; see the notes after them.", "values": {"sites": {"Fe": {"Vzz_1e21_V_per_m2": -3.2, "asymmetry": 0.7}, "Ta": {"Vzz_1e21_V_per_m2": -10.2, "asymmetry": 0.41, "Vzz_axis": "along a", "isotope": "181Ta", "quadrupole_coupling_size_MHz": 780, "highest_NQR_line_MHz": 164}, "Si": {"Vzz_1e21_V_per_m2": 1.25, "asymmetry": 0.42}}}, "structure": {"cell": {"a": 3.236, "b": 9.43, "c": 6.858}, "sites": [["Fe", "8f", 0, 0.1403, 0.0459], ["Ta", "4c", 0, 0.4543, 0.25], ["Si", "4c", 0, 0.7332, 0.25]], "relaxed_in": "r²SCAN", "starting_structure": "a calculated one from the Alexandria database"}, "ground_state": {"method": "r²SCAN", "program": "dft", "energy_above_hull_meV_per_atom": 84, "magnetic_order": "antiferromagnetic"}, "notes_on_the_results": {"notes": ["By Löwdin's projections, Ta's d orbitals hold 4.20 electrons, and dxy + dx²−y² − (dxz + dyz)/2 − dz² is −0.02, with z along the axis of Vzz. These counts move charge from anions to cations, so they compare only between sites with like neighbours, and to about 0.03 electron. A positive imbalance makes Vzz more positive, but uneven p orbitals, which aren't counted, often outweigh it.", "At Fe and Si, a coarser mesh of k-points may change the gradient by up to a quarter, or by 0.04 × 10²¹ V/m² where it is small."]}, "run_times": {"this_property": ["r²SCAN single point with electric field gradients, 2 runs (16 atoms, spin-polarised): 43 s (440 k-points) and 63 s (900 k-points) on 16 vCPUs (Intel Xeon).", "r²SCAN single point (16 atoms, 440 k-points, spin-polarised): 45 s on 16 vCPUs (Intel Xeon).", "Together these used 40 vCPU-minutes."]}}